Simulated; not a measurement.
{"formula": "La4Al2O9", "space_group": "P2_1/c", "property": "point defect", "of": {"defect": "O vacancy", "site": ["O", "4e", 0.4252, 0, 0.1064]}, "method": {"name": "DD-RSH-CAM supercell at one k-point, with the atoms held where r²SCAN left them after a search in PBEsol, and corrected for its size", "program": "VASP 6.6.1, with our DFT code for the band gap and the permittivities, and pydefect 0.10.1 for the correction", "known_error": "Seven anion vacancies' levels were 0.2 eV from measured ones on average."}, "notes": ["Charges from +2 to 0 were calculated, in a supercell of 120 atoms whose images lie 11.5 Å apart. There, at one mean-value k-point, away from Γ, VASP relaxed seven defect structures with PBEsol, and then, with r²SCAN, the best at each charge that the defect held. A relaxation stops, often at its first step in the second functional, once it is predicted to gain under 4 meV more in the first or 8 meV in the second, and that gain is counted. One that runs out of steps may have up to 50 meV left. The size correction (after Kumagai and Oba) uses a static permittivity of 13.2 to 17.8 by axis. Of three sites it is on the one that is lowest at a charge of +2, by 1.25 and 1.37 eV in PBEsol. Its other charges were started only there, and on another site its levels may differ. Of the nine sites that O has, only three were calculated.", "In our tests on nine oxides of Zn, Cd or main-group metals, DD-RSH-CAM's gap was always wider than the measured one, by 0.7 eV on average. So this gap may be too wide, and levels may lie nearer one edge or both than is given.", "The remaining notes are on the crystal's structure and ground state.", "The gap in r²SCAN is typically 20 to 30% too narrow, by our tests."], "caution": "Some of these results are doubtful; see the notes after them.", "structure": {"cell": {"a": 7.946, "b": 11.087, "c": 11.449, "beta": 109.82}, "sites": [["La", "4e", 0.0246, 0.0943, 0.2922], ["La", "4e", 0.1667, 0.6256, 0.5737], ["La", "4e", 0.3369, 0.1262, 0.9173], ["La", "4e", 0.4721, 0.5811, 0.188], ["Al", "4e", 0.1503, 0.1937, 0.6229], ["Al", "4e", 0.2721, 0.6957, 0.8689], ["O", "4e", 0.0633, 0.7392, 0.8778], ["O", "4e", 0.0703, 0.0079, 0.8981], ["O", "4e", 0.1374, 0.2284, 0.4708], ["O", "4e", 0.2029, 0.0445, 0.6748], ["O", "4e", 0.2694, 0.7172, 0.2388], ["O", "4e", 0.281, 0.2156, 0.2471], ["O", "4e", 0.279, 0.5443, 0.8268], ["O", "4e", 0.4146, 0.7336, 0.0172], ["O", "4e", 0.4252, 0, 0.1064]], "relaxed_in": "r²SCAN", "starting_structure": "a calculated one from the Materials Project"}, "values": {"host_band_gap_eV": 7.2, "stable_charges": [2, 1, 0], "further_charges_may_be_stable": true, "transition_levels": [{"charges": "+2/+1", "above_valence_band_eV": 4.61, "below_conduction_band_eV": 2.6}, {"charges": "+1/0", "above_valence_band_eV": 5.84, "below_conduction_band_eV": 1.36}]}, "ground_state": {"method": "r²SCAN", "program": "our DFT code", "energy_above_hull_meV_per_atom": 12, "magnetic_order": "none"}, "notes_on_the_results": {"notes": ["VASP then ran DD-RSH-CAM on three of the defect's structures and on the perfect cell, with the atoms held. Those are the states that were stable in r²SCAN or might become so, and the hybrid hasn't tested any other charge. The valence-band top is the perfect cell's highest level, moved by r²SCAN's step from its k-point to the true top, and the gap of 7.2 eV is DD-RSH-CAM's by our DFT code. DD-RSH-CAM's share of exact exchange falls from 100% at short range to 28% at long range, which is the inverse of the crystal's electronic permittivity, and is half way between at 0.4 Å.", "As the Fermi level rises through the gap, the defect's charge goes from +2 to +1, then 0. (+2/+1) lies 4.61 eV above the valence-band top and 2.60 eV below the conduction-band bottom. (+1/0) lies 5.84 eV above the valence-band top and 1.36 eV below the conduction-band bottom. No negative state was found to be stable in the gap.", "Counting from the valence-band top, the study from r²SCAN's energies, in HSE06's gap of 5.7 eV, has (+2/+1) at 3.55 eV; (+1/0) at 4.80 eV. That puts (+2/+1) 2.17 eV and (+1/0) 0.92 eV below HSE06's conduction-band bottom.", "At a charge of +2, its 4 nearest La (at first 2.39 to 2.47 Å away) move about 0.25 Å outwards. At a charge of +1, with one unpaired electron and 80% of the atoms' spin on four La, its 4 nearest La (at first 2.39 to 2.47 Å away) move about 0.15 Å outwards. At a charge of 0, its 4 nearest La (at first 2.39 to 2.47 Å away) move about 0.1 Å outwards.", "Much of the conduction-band bottom lies on La, whose 4f levels r²SCAN misplaces, so the defect's levels are less sure than usual. No run was made at a negative charge, since the search stops where PBEsol shows no level of the defect's own for more electrons, so such a state isn't ruled out."]}, "run_times": {"this_property": ["Our DFT code, r²SCAN DFPT permittivity and Born charges with their ground state (60 atoms, 12 k-points, further k-points of its own for the field's response): 65 s on 16 vCPUs (AMD EPYC).", "Our DFT code, RPA@r²SCAN dielectric matrix at one q-point with its ground state (60 atoms, 1 k-point, 3,958 empty bands, 100 eV screening cutoff): 6.4 min on 16 vCPUs (AMD EPYC).", "Our DFT code, DD-RSH-CAM single point (60 atoms, 6 k-points): 4.4 min on 32 vCPUs (AMD EPYC).", "Our DFT code, DD-RSH-CAM's screened stand-in single point with band energies (60 atoms, 6 k-points, bands at 1 k-point): 7.7 min on 32 vCPUs (AMD EPYC).", "Our DFT code, r²SCAN single point (60 atoms, 12 k-points): 15 s on 16 vCPUs (AMD EPYC).", "Our DFT code, HSE06 single point with band energies (60 atoms, 6 k-points, bands at 1 k-point): 7.9 min on 32 vCPUs (AMD EPYC).", "Our DFT code, r²SCAN single point with band energies (60 atoms, 24 k-points, bands at 4 k-points): 22 s on 16 vCPUs (AMD EPYC).", "Our DFT code, r²SCAN DFPT Γ-point phonons, permittivity and Born charges with their ground state (60 atoms, 12 k-points, further k-points of its own for the field's response): 6.8 min on 16 vCPUs (AMD EPYC).", "pydefect, finite-size charge corrections, 9 runs: 2 to 4 s each on 4 vCPUs, summing to 25 s.", "Its runs, timed or not, include those on the perfect crystal, and the semilocal search for the defect's structures."]}}